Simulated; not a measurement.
{"formula": "Li2Ni3SbO8", "space_group": "R-3", "property": "effective masses", "method": {"name": "r²SCAN+U without spin–orbit coupling or phonons, as the bare bands' conductivity masses, averaged over each edge's carriers at 300 K", "program": "The DFT code and BoltzTraP2 26.3.1"}, "notes": ["A carrier's mass is the harmonic mean over directions.", "The distance to the next band is the least at one k-point, among the states within 0.1 eV of the edge.", "A density-of-states mass is that of one band with both spins which would hold as many carriers.", "The moments are held in their order, which a real crystal may have lost at 300 K. Another order, even of nearly the same energy, can halve or double a heavy mass.", "These masses can depend strongly on the U, and with the same U two codes differed by a quarter in one of our tests. Real carriers in such a crystal may hop as small polarons, which are left out.", "Coordinates of k are in the reciprocal axes of the conventional cell.", "The remaining notes are on the crystal's structure and ground state.", "In our tests on oxides, the gap in r²SCAN with a U missed measured ones by 0.5 eV on average, and was about as often too wide as too narrow.", "r²SCAN+U can choose the wrong magnetic order, or give one to a crystal that really has none."], "caution": "Some of these results are doubtful; see the notes after them.", "values": {"electron_mass_mₑ": 5.7, "electron_masses_by_direction_mₑ": {"in the ab plane": 5.8, "along c": 5.5}, "electron_density_of_states_mass_mₑ": 8.9, "effective_density_of_conduction_states_at_300_K_per_cm3": 6.7e+20, "conduction_bottom_at": "near k = (0.65, −0.44, 0.42)", "distance_to_the_next_conduction_band_of_its_spin_eV": 0.0, "distance_to_the_conduction_bottom_of_the_other_spin_eV": 1.44, "hole_mass_mₑ": 2.1, "hole_masses_by_direction_mₑ": {"in the ab plane": 2.0, "along c": 2.4}, "hole_density_of_states_mass_mₑ": 1.6, "effective_density_of_valence_states_at_300_K_per_cm3": 5.1e+19, "valence_top_at": "Γ", "distance_to_the_next_valence_band_of_its_spin_eV": 0.01, "distance_to_the_valence_top_of_the_other_spin_eV": 1.12}, "structure": {"cell": {"a": 5.8, "c": 14.688}, "sites": [["Li", "6c", 0, 0, 0.3718], ["Ni", "9d", 0.5, 0, 0.5], ["Sb", "3a", 0, 0, 0], ["O", "6c", 0, 0, 0.2278], ["O", "18f", 0.0263, 0.4843, 0.7512]], "relaxed_in": "r²SCAN+U (U = 2.4 eV on Ni)", "starting_structure": "a calculated one from the Alexandria database"}, "ground_state": {"method": "r²SCAN+U", "program": "dft", "energy_above_hull_meV_per_atom": 7, "magnetic_order": "ferromagnetic"}, "notes_on_the_results": {"notes": ["The gap of these bands, 0.76 eV, is well under HSE06's, 2.30, but HSE06 can overstate the gaps of such compounds, so either may be the nearer."], "on_the_method": {"known_error": "We have no test on magnets or on bands as narrow as its electrons', whose masses depend strongly on the functional and the U, and whose real carriers often hop as small polarons."}}, "run_times": {"this_property": ["r²SCAN+U single point with band energies, 6 runs (14 atoms, 400 k-points, spin-polarised): from 14 s (bands at 60 k-points) to 41 s (bands at 269 k-points) on 16 vCPUs (Intel Xeon), summing to 2.5 min.", "BoltzTraP2, band interpolation and Boltzmann transport (14 atoms, 6 bands, 581 irreducible k-points): 13 s on 4 vCPUs (AMD EPYC).", "Together these used 40 vCPU-minutes."]}}